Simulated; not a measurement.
{"step": "Ru(acac)3* → Ru(CH3C(O)CC(CH3)O)(acac)2* + H*", "abbreviations": {"acac": "acetylacetonate, C5H7O2"}, "face": "CsCl-type RuSi(110)", "about": "Part of a network of reactions for the thermal atomic layer deposition of RuSi on itself. The slab was cut from the crystal at rev-vdW-DF2's lattice (a = 2.931 Å), and is 6.3 Å thick, with its lowest 50% of atoms held and Ru and Si outermost. In rev-vdW-DF2 it had the lowest surface energy of 8 endings of 5 low-index faces that aren't polar, each in its smallest cell, at chemical potentials midway between those of the film's equilibria with its two neighbouring solids. In rev-vdW-DF2's tests of this slab with Cl, CO and an adatom, a finer k-mesh than the energies' moved an energy of adsorption by up to 0.03 eV (1.5%), a wider cell (where the site was the same) by 0.02 eV (1.1%), and more held layers by 0.04 eV (2.2%), where the percentages are of those energies' mean size. The film is taken to be this form of the crystal, though it may grow in another, or be amorphous.", "method": "Plane-wave PAW DFT in our DFT code. rev-vdW-DF2 made the structures and vibrations, from starts that learned potentials proposed, and r²SCAN+rVV10, optB88-vdW and RPBE are single points on those structures. optB88-vdW is close kin to rev-vdW-DF2, so their agreement shows little, and RPBE has no dispersion, so it binds large fragments too weakly. A star marks what is adsorbed. Each fragment is alone in its cell on a clean face, where a film that grows is crowded and rough. Energies are electronic, with no zero-point energy unless they say so. The slab is Ru56Si56, with its lowest 56 atoms held, in a cell of 1.70 nm² by 27.5 Å, with a dipole correction. Its k-mesh is 2×2 shifted for structures and 3×3 for energies, which are extrapolated from a Gaussian smearing of 0.2 eV. Each energy had a search for lower electronic states. rev-vdW-DF2's also tested for a magnet, and the other methods have spin only where it found one. Wavenumbers are with the slab held still, so by the reduced mass the stretch of a bond to one of its atoms is too low, by up to about half where that atom is much the lighter. Reactants and products are each at their lowest found, and apart, from runs that aren't among those timed here. For a metal complex that any cycle doses, a whole silane, H2, O2, O3 and N2O, that is only among the forms in which it lands from the gas. Free molecules and solids were relaxed in rev-vdW-DF2 too, in cells and meshes of their own, and each method has one cutoff for them and the slab. Atoms count as bonded within 1.22 times the sum of their covalent radii plus 0.1 Å, and hollows of different stacking aren't told apart.", "search": "The learned potential PET-MAD began 18 scans and 40 guesses with the bonds half made, and refined the lowest, which it also tried at 24 other places. Another learned potential climbed from 32 copies of the lowest tops. DFT tried 4 of the lowest paths, and a lower one may exist. Moves between sites and conformers are taken to be faster than the step. One calculator jumped between all these structures, which is the likely cause of any warning on its trajectory's energy.", "known_errors": ["Against 15 barriers of small molecules on Ru, Rh, Ir and NiAl, derived from measurements (three are those of functionals that match molecular beams, one of them RPBE), the mean absolute error was 0.41 eV (46% of the mean size) in rev-vdW-DF2, 0.50 (55%) in r²SCAN+rVV10, 0.35 (39%) in optB88-vdW and 0.16 (18%) in RPBE. On average rev-vdW-DF2 put the 7 from the gas 0.56 eV (77%) too low, the 5 splittings on the surface 0.29 eV (31%) too low and the 3 recombinations 0.28 eV (22%) too high. In rev-vdW-DF2, 29 differences between them of over 0.2 eV (0.87 on average) were 58% off, and 86% had the right sign. So rev-vdW-DF2 missed our pass mark (0.2 eV and 25%, with differences under 50% off and 85% right in sign). RPBE met it. Trends between faces are barely tested. No measured case had a halogen, a precursor or a large ligand, or was on Mo or a silicide.", "In all 26 whole reactions that were checked against tabulated enthalpies (of metal halides, carbonyls and RuO₄), all four methods put the way from the gaseous precursor to the film too far uphill, by a mean 1.6 to 1.9 eV a molecule (47% to 57% of the mean size). Their spread doesn't show this error, and how it's shared among the steps is unknown.", "A random 162 steps were searched again on PET-MAD alone, about three times as hard and from another seed. In rev-vdW-DF2 its top was over 0.1 eV lower (about 14% of a typical barrier) in 24, and that much higher in 11. Only 10 of the lower ones were converged saddles that lead to the products, and those were at most 0.5 eV lower.", "As a test of the program alone, VASP made r²SCAN+rVV10 single points on the same structures for 1099 steps of smaller fragments without spin. Its barriers differed from our DFT code's by a mean 0.004 eV (0.6% of their mean size), and by at most 0.03."], "outcome": "The top is a saddle that was converged on DFT's forces, with a negative curvature along its mode. DFT relaxations from its two sides gave the structures before and after it. Those could stop at 0.05 eV/Å, so either may be a shelf and no true minimum.", "top_above_the_reactants_eV": {"rev-vdW-DF2": 0.84, "r²SCAN+rVV10": 0.92, "optB88-vdW": 0.88, "RPBE": 0.88, "range": "0.08 eV, 9% of their mean size (0.08 eV without RPBE)"}, "top_above_the_free_molecule_eV": {"rev-vdW-DF2": -0.41, "r²SCAN+rVV10": -0.48, "optB88-vdW": -0.44, "RPBE": 2.95, "range": "3.43 eV, 321% of their mean size (0.07 eV without RPBE)", "signs": "differ, but only by RPBE's"}, "reaction_energy_eV": {"rev-vdW-DF2": -1.22, "r²SCAN+rVV10": -1.28, "optB88-vdW": -1.29, "RPBE": -0.96, "range": "0.33 eV, 28% of their mean size (0.07 eV without RPBE)", "signs": "agree"}, "rates": {"about": "By transition-state theory, at kT/h over the highest in free energy of the top and the two sides, with no tunnelling, diffusion or count of equivalent paths. Where two fragments meet, a constant is per site, and is to be multiplied by both coverages. The adsorbate's atoms vibrate harmonically on a rigid slab, with imaginary modes and those under 50 cm⁻¹ raised to that, which understates the entropy of what is loosely bound.", "°C": [200, 300, 400], "forward": {"rev-vdW-DF2_zero_point_change_to_the_top_eV": -0.17, "rev-vdW-DF2_prefactor_over_the_top_at_300_°C_per_s": "3.0e+13", "log10_rate_constant_per_s": {"rev-vdW-DF2": [6.3, 7.6, 8.6], "r²SCAN+rVV10": [5.4, 6.9, 8.0], "optB88-vdW": [5.8, 7.2, 8.3], "RPBE": [5.8, 7.3, 8.3], "range": [0.9, 0.7, 0.6], "range_without_RPBE": [0.9, 0.7, 0.6]}}, "backward": {"rev-vdW-DF2_zero_point_change_to_the_top_eV": -0.04, "rev-vdW-DF2_prefactor_over_the_top_at_300_°C_per_s": "2.4e+12", "log10_rate_constant_per_s": {"rev-vdW-DF2": [-9.1, -5.3, -2.7], "r²SCAN+rVV10": [-10.7, -6.6, -3.8], "optB88-vdW": [-10.4, -6.4, -3.6], "RPBE": [-6.8, -3.5, -1.1], "range": [3.9, 3.1, 2.7], "range_without_RPBE": [1.6, 1.3, 1.1]}}, "from_the_gas": {"about": "Of an ideal gas that is trapped at every collision, and then either leaves or takes this step, on 15 sites a nm².", "collisions_per_site_and_s_at_10_Pa": [4000.0, 3700.0, 3400.0], "log10_chance_per_collision": {"rev-vdW-DF2": [-3.8, -4.7, -5.3], "r²SCAN+rVV10": [-3.0, -4.1, -4.8], "optB88-vdW": [-3.5, -4.5, -5.1], "RPBE": [-39.6, -34.3, -30.5], "range": [36.6, 30.2, 25.7], "range_without_RPBE": [0.8, 0.6, 0.5]}}}, "in_rev-vdW-DF2": {"apart": {"Ru(acac)3*": "C to 1 Ru (×3); O to 1 Si; O to 1 Ru", "Ru(CH3C(O)CC(CH3)O)(acac)2*": "Ru to 1 Ru and 2 Si; C to 1 Ru (×2); O to 1 Si (×2)", "H*": "H to 1 Ru"}, "along_the_path": {"before": {"eV_against_the_top_on_the_structures_mesh": -0.15, "parting_C8–H9_Å": 1.18, "bonded": "C to 1 Ru (×3); O to 1 Si"}, "top": {"eV_against_the_top_on_the_structures_mesh": 0.0, "parting_C8–H9_Å": 1.57, "bonded": "C to 1 Ru (×3); O to 1 Si; H to 1 Ru"}, "after": {"eV_against_the_top_on_the_structures_mesh": -0.16, "parting_C8–H9_Å": 2.28, "bonded": "C to 1 Ru (×3); O to 1 Si; H to 1 Ru"}}, "at_the_top": {"bonds_to_the_slab_Å": {"C6–Ru(s)": [2.37], "O7–Si(s)": [1.75], "C8–Ru(s)": [2.27], "H9–Ru(s)": [1.87], "C22–Ru(s)": [2.42]}, "own_bonds_Å": {"C2–C6": 1.51, "C6–O7": 1.38, "Ru1–C8": 2.23, "C6–C8": 1.43, "Ru1–H9": 1.73, "C8–C10": 1.45, "C10–C11": 1.49, "Ru1–O15": 2.09, "C10–O15": 1.27, "C16–C20": 1.5, "Ru1–O21": 2.03, "C20–O21": 1.27, "C20–C22": 1.45, "C22–C24": 1.45, "C24–C25": 1.5, "Ru1–O29": 2.03, "C24–O29": 1.27, "C30–C34": 1.51, "Ru1–O35": 2.04, "C34–O35": 1.28, "C34–C36": 1.41, "C36–C38": 1.4, "C38–C39": 1.51, "Ru1–O43": 2.04, "C38–O43": 1.29}, "bader_charge_e": -0.91, "bader_charges_e": {"Ru1": 1.35, "C2": 0.03, "C6": 0.46, "O7": -1.28, "C8": -0.23, "C10": 0.8, "C11": -0.0, "O15": -1.03, "C16": 0.0, "C20": 0.77, "O21": -1.08, "C22": -0.14, "C24": 0.77, "C25": 0.0, "O29": -1.09, "C30": 0.02, "C34": 0.76, "O35": -1.08, "C36": -0.05, "C38": 0.72, "C39": 0.02, "O43": -1.07}, "work_function_eV": {"clean": 5.13, "with_it": 3.89}, "d_band_centre_of_the_bonded_atoms_when_clean_eV": -1.32, "largest_move_of_a_slab_atom_Å": 0.26, "wavenumbers_cm-1": "607i 19 44 46 58 65 72 80 92 96 102 128 137 143 149 163 169 175 184 192 193 204 207 214 223 239 246 253 260 273 282 301 310 322 339 343 355 395 413 434 442 450 459 472 518 538 539 571 593 595 606 615 621 650 666 672 762 767 827 891 903 916 931 937 972 974 983 987 992 999 1001 1006 1008 1009 1015 1018 1124 1179 1182 1211 1241 1262 1330 1332 1337 1339 1344 1345 1347 1384 1390 1398 1399 1403 1410 1415 1419 1420 1420 1425 1428 1431 1446 1465 1468 1496 1512 1534 1614 2912 2920 2924 2938 2949 2950 2971 2978 2986 2998 3006 3006 3028 3029 3041 3049 3049 3050 3050 3112", "structure_Å": "Ru1 0.00 0.00 3.25; C2 2.16 3.61 2.88; H3 3.24 3.42 2.89; H4 1.99 4.63 2.52; H5 1.77 3.53 3.91; C6 1.40 2.61 2.04; O7 0.12 3.03 1.75; C8 1.58 1.20 2.23; H9 0.38 0.40 1.62; C10 2.55 0.54 3.08; C11 4.00 0.80 3.28; H12 4.57 -0.10 2.97; H13 4.19 0.96 4.35; H14 4.37 1.65 2.69; O15 1.99 -0.38 3.75; C16 -1.33 -3.97 3.05; H17 -0.47 -4.50 2.59; H18 -2.26 -4.47 2.76; H19 -1.21 -4.03 4.14; C20 -1.30 -2.51 2.69; O21 -0.15 -1.96 2.75; C22 -2.55 -1.83 2.42; H23 -3.42 -2.49 2.54; C24 -2.83 -0.47 2.80; C25 -4.24 -0.08 3.14; H26 -4.30 0.01 4.24; H27 -4.49 0.91 2.72; H28 -4.98 -0.82 2.80; O29 -1.96 0.44 3.01; C30 -0.78 3.52 5.61; H31 -1.47 3.72 6.43; H32 0.22 3.88 5.90; H33 -1.08 4.08 4.72; C34 -0.71 2.05 5.27; O35 0.00 1.78 4.24; C36 -1.36 1.11 6.09; H37 -1.90 1.49 6.96; C38 -1.27 -0.28 5.93; C39 -1.84 -1.20 6.98; H40 -1.04 -1.83 7.39; H41 -2.58 -1.87 6.52; H42 -2.32 -0.65 7.80; O43 -0.72 -0.89 4.95; Ru(s) 2.20 1.55 0.08; Si(s) -0.38 2.53 0.15; Ru(s) -0.26 0.01 -0.10; Ru(s) -2.59 -1.76 0.00"}}, "notes": ["Ru(acac)3* is taken as it lands from the gas, with no full bond from its Ru to the slab. A form with one may be much lower, and may be the one in which it lands on another face.", "Whatever has over nine atoms other than H is in a wider cell than the rest. Each energy is taken against its own cell's clean slab.", "In RPBE the reactant lies above the free molecule at this structure, so that method's rates here mean little."], "run_times": ["a search for a fragment's poses with the learned potential PET-MAD (155 atoms): 2,642 s on 16 vCPUs (AMD EPYC).", "a search for a step's saddles with the learned potential PET-MAD (155 atoms): 2,309 s on 16 vCPUs (AMD EPYC).", "rev-vdW-DF2 search for a saddle and its ends in our DFT code, with the learned potential PET-MAD choosing the steps, 2 runs (155 atoms): 1,147 to 1,681 s each on 16 vCPUs (AMD EPYC, Intel Xeon).", "rev-vdW-DF2 relaxation of a slab in our DFT code (112 atoms): 51 s on 16 vCPUs (AMD EPYC).", "rev-vdW-DF2 single point on a slab in our DFT code, with a search for lower electronic states, 3 runs (112 to 155 atoms): 35 to 2,799 s each on 16 vCPUs (AMD EPYC, Intel Xeon).", "r²SCAN+rVV10 single point on a slab in our DFT code, with a search for lower electronic states, 2 runs (112 to 155 atoms): 280 to 382 s each on 16 vCPUs (AMD EPYC, Intel Xeon).", "optB88-vdW single point on a slab in our DFT code, with a search for lower electronic states, 2 runs (112 to 155 atoms): 97 to 157 s each on 16 vCPUs (AMD EPYC, Intel Xeon).", "RPBE single point on a slab in our DFT code, with a search for lower electronic states, 2 runs (112 to 155 atoms): 56 to 68 s each on 16 vCPUs (AMD EPYC).", "searches for saddles and their ends with a learned potential, and not DFT (155 atoms): 26 s on one shared H100.", "rev-vdW-DF2 force constants of an adsorbate by finite differences in our DFT code, 8 runs (155 atoms): 948 to 2,018 s each on 16 vCPUs (AMD EPYC, Intel Xeon)."]}